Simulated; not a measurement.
{"formula": "In(OH)3", "space_group": "R-3", "property": "an insulator's gap by self-consistent GW, with excitons in the screening", "method": {"name": "QSGW with the vertex, starting from the crystal as relaxed in r²SCAN", "program": "VASP 6.6.1; our DFT code", "as_run": ["QSGW with the vertex, by VASP on top of our DFT code's G₀W₀, on the structure that r²SCAN relaxed in our DFT code, without spin–orbit coupling or phonons. Starting from HSE06, the levels and orbitals are iterated in both G and the screening, first plainly and then with the attraction between electrons and holes in the screening."], "by_quantity": ["band gap, least direct gap: QSGW with the vertex"], "in_general": "Quasiparticle self-consistent GW, with a vertex that adds the attraction between electrons and holes to its screening, and so removes most of plain QSGW's excess. A like method missed measured gaps by 0.3 eV on average over 101 crystals (Großmann and colleagues, 2025). Spin–orbit coupling and phonons, which both narrow gaps, are left out. Our DFT code calculates the first step and VASP the further cycles. Our own scripts extrapolate the first step in plane waves and k-points, add the cycles' change, corrected for their coarse mesh, and interpolate onto denser bands.", "caveats": ["The vertex's step is from 4 k-points, with 68 filled bands and 36 empty ones. The numerical error is about ±0.35 eV, its largest part from the vertex's bands and cycles.", "The real crystal is cubic, with each H in one of two places at random. This is an ordered model of it."]}, "notes": ["QSGW with the vertex, by VASP on top of our DFT code's G₀W₀, on the structure that r²SCAN relaxed in our DFT code, without spin–orbit coupling or phonons. Starting from HSE06, the levels and orbitals are iterated in both G and the screening, first plainly and then with the attraction between electrons and holes in the screening.", "The attraction between electrons and holes makes the electrons screen more strongly, and that is what narrows the gap."], "structure": {"cell": {"a": 11.324, "c": 6.859}, "sites": [["In", "3a", 0, 0, 0], ["In", "9e", 0.5, 0, 0], ["O", "18f", 0.0074, 0.1629, 0.1759], ["O", "18f", 0.0528, 0.2732, 0.6037], ["H", "18f", 0.0235, 0.5992, 0.6505], ["H", "18f", 0.0734, 0.8807, 0.7382]], "relaxed_in": "r²SCAN", "starting_structure": "a calculated one from the Materials Project"}, "values": {"band_gap_by_QSGW_with_the_vertex_in_eV": 6.62, "least_direct_gap_by_QSGW_with_the_vertex_in_eV": 6.77}, "notes_on_the_results": {"notes": ["Band gap by QSGW with the vertex: 6.62 eV, indirect, from the zone-boundary point k = (0, 1, 0.5) to Γ. The least direct gap is 6.77 eV, at Γ. Here k is in the reciprocal axes of the conventional cell.", "Between the two edge states HSE06 gives a gap of 4.63 eV, one step of GW from it gives 6.13, QSGW gives 7.17 and QSGW with the vertex gives 6.62.", "Spin–orbit coupling changes r²SCAN's gap by under 0.02 eV, which isn't included."], "on_the_method": {"uncertainty_of_the_calculation": {"band gap": "0.35 eV"}}}, "run_times": {"this_calculation": ["Our DFT code, G₀W₀@HSE06 quasiparticle energies with their ground state (28 atoms, 2×2×2 k-mesh, 645 bands, 100 eV screening cutoff): 40 s on 4 vCPUs (AMD EPYC).", "Our DFT code, G₀W₀@HSE06 quasiparticle energies with their ground state (28 atoms, 32 k-points, 645 bands, 100 eV screening cutoff): 35 s on 16 vCPUs (AMD EPYC).", "Our DFT code, G₀W₀@r²SCAN quasiparticle energies with their ground state, 3 runs (28 atoms, 2 k-points): from 12 s (645 bands, 100 eV screening cutoff) to 27 s (1,306 bands, 165 eV screening cutoff) on 4 vCPUs (AMD EPYC), summing to 54 s.", "Our DFT code, G₀W₀@r²SCAN quasiparticle energies with their ground state (28 atoms, 2 k-points, 2,501 bands, 260 eV screening cutoff): 42 s on 16 vCPUs (Intel Xeon).", "Our DFT code, r²SCAN single point with band energies (28 atoms, 32 k-points, bands at 6 k-points): 7 s on 4 vCPUs (AMD EPYC).", "Our DFT code, r²SCAN+SOC single point with band energies (28 atoms, 32 k-points, with a search for the band edges over many further k-points): 9 s on 16 vCPUs (AMD EPYC)."]}}